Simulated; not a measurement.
{"formula": "Li3Cu2W4O16", "space_group": "P1", "property": "relaxed structure and formation energy", "method": {"name": "r²SCAN", "program": "dft", "known_error": "On oxides and halides in our tests, it missed measured formation enthalpies by 0.07 eV per atom and volumes by 1% on average. Its competing phases and elements may have used any of our builds. Put on one zero, their energies agreed within 0.13 meV per atom in nine of ten, but about one magnetic run in fifty ended in another state."}, "notes": ["A learned potential took the relaxation's first steps, and DFT finished it. No distortion of lower symmetry was looked for, except any that an order of spins or orbitals brings, so the crystal may be unstable against one.", "The values with spin–orbit coupling rest on a further run, with no atom moved and the spins started along c. All the others leave it out.", "The hull is built from a list of measured and predicted phases of these elements, in the same method. Most of those were relaxed by a learned potential and then loosely by DFT, which in a few left the potential's cell as it was.", "In our tests the cohesive energies of 22 transition metals missed by 0.4 eV per atom on average, and a compound carries its elements' errors in proportion.", "A label such as Li1 counts that element's sites, in the structure's order.", "The formation energy is relative to bcc Li, fcc Cu, bcc W and O₂ molecules.", "Our list of phases has no other structure of this formula, so none was compared.", "r²SCAN can choose the wrong magnetic order, or give one to a crystal that really has none."], "caution": "Some of these results are doubtful; see the notes after them.", "structure": {"cell": {"a": 5.726, "b": 6.624, "c": 7.995, "alpha": 72.12, "beta": 81.02, "gamma": 72.03}, "sites": [["Li", "1a", 0, 0, 0], ["Li", "1a", 0.1355, 0.7038, 0.7391], ["Li", "1a", 0.4951, 0.4843, 0.4864], ["Cu", "1a", 0.0634, 0.8485, 0.3642], ["Cu", "1a", 0.5691, 0.3551, 0.8742], ["W", "1a", 0.0573, 0.3969, 0.1589], ["W", "1a", 0.0734, 0.3015, 0.5779], ["W", "1a", 0.5541, 0.9029, 0.6574], ["W", "1a", 0.586, 0.8042, 0.082], ["O", "1a", 0.0483, 0.1183, 0.1852], ["O", "1a", 0.1022, 0.5793, 0.5525], ["O", "1a", 0.2023, 0.9891, 0.5891], ["O", "1a", 0.2399, 0.448, 0.9502], ["O", "1a", 0.2717, 0.3465, 0.3194], ["O", "1a", 0.3525, 0.8635, 0.93], ["O", "1a", 0.4138, 0.7561, 0.2891], ["O", "1a", 0.4231, 0.2101, 0.6529], ["O", "1a", 0.5239, 0.6126, 0.6935], ["O", "1a", 0.6083, 0.0904, 0.0406], ["O", "1a", 0.7206, 0.4999, 0.0756], ["O", "1a", 0.7256, 0.9344, 0.4545], ["O", "1a", 0.789, 0.8402, 0.8072], ["O", "1a", 0.8426, 0.3637, 0.4264], ["O", "1a", 0.8941, 0.2602, 0.7889], ["O", "1a", 0.9295, 0.7181, 0.1539]], "relaxed_in": "r²SCAN", "before_relaxation": {"source": "a calculated one from the Materials Project", "space_group": "P1", "cell": {"a": 5.901, "b": 6.874, "c": 8.162, "alpha": 70.61, "beta": 77.76, "gamma": 71.06}, "sites": [["Li", "1a", 0, 0, 0], ["Li", "1a", 0.1295, 0.6936, 0.7425], ["Li", "1a", 0.5023, 0.4903, 0.4949], ["Cu", "1a", 0.0678, 0.8419, 0.3679], ["Cu", "1a", 0.5667, 0.3514, 0.8762], ["W", "1a", 0.0348, 0.3875, 0.168], ["W", "1a", 0.09, 0.2985, 0.5678], ["W", "1a", 0.5427, 0.8949, 0.6655], ["W", "1a", 0.5926, 0.8016, 0.0721], ["O", "1a", 0.0466, 0.105, 0.1903], ["O", "1a", 0.1049, 0.5782, 0.5502], ["O", "1a", 0.2077, 0.9844, 0.591], ["O", "1a", 0.2298, 0.4405, 0.9556], ["O", "1a", 0.2674, 0.34, 0.3153], ["O", "1a", 0.3511, 0.8613, 0.9253], ["O", "1a", 0.4022, 0.7483, 0.2851], ["O", "1a", 0.4212, 0.2075, 0.6455], ["O", "1a", 0.5235, 0.6117, 0.6928], ["O", "1a", 0.601, 0.0814, 0.0392], ["O", "1a", 0.7164, 0.4897, 0.0808], ["O", "1a", 0.7404, 0.9254, 0.4609], ["O", "1a", 0.7839, 0.8309, 0.8109], ["O", "1a", 0.8423, 0.3609, 0.4276], ["O", "1a", 0.8979, 0.2585, 0.7831], ["O", "1a", 0.9184, 0.7104, 0.1498]]}}, "values": {"formation_energy_eV_per_atom": -2.029, "energy_above_hull_meV_per_atom": 43, "cohesive_energy_eV_per_atom": 5.62, "band_gap_eV": 0.27, "density_g_per_cm3": 6.91, "volume_Å3_per_atom": 10.96, "magnetic_order": "antiferromagnetic", "kind_of_order_is_decided_in_this_method": true, "net_moment_μB_per_formula_unit": 0.0, "formation_energy_with_spin_orbit_eV_per_atom": -2.02, "band_gap_with_spin_orbit_eV": 0.27, "dimensions_of_bonding": 3, "is_polar": true, "nearest_neighbours_Å": {"W–O": 1.75, "Cu–O": 1.82, "Li–O": 1.95}, "neighbours": {"Li1, Li2 and Li3": "6 O (5 at 1.95 to 2.17 and 1 at 2.50 to 2.72 Å) [LiO₆ octahedron, uneven bonds, angles 68 to 107°; more O from 3.22 Å]", "Cu1": "6 O (4 at 1.90 to 1.96 and 2 at 2.42 to 2.58 Å) [CuO₆ octahedron, uneven bonds, angles 84 to 96°]", "Cu2": "6 O (4 at 1.82 to 1.86 and 2 at 2.48 to 2.60 Å) [CuO₄ square]", "W1, W3 and W4": "6 O (5 at 1.75 to 2.03 and 1 at 2.28 to 2.30 Å) [WO₆ octahedron, uneven bonds, angles 73 to 104°]", "W2": "6 O at 1.80 to 2.18 Å [WO₆ octahedron, uneven bonds, angles 74 to 102°]", "O1, O4, O7, O10 and O15": "1 W at 1.78 to 1.86 Å, 1 Cu at 1.82 to 1.96 Å and 1 Li at 1.96 to 2.13 Å", "O2 and O9": "1 W at 1.84 to 1.91 Å, 1 Cu at 1.84 to 1.92 Å and 2 Li at 1.97 to 2.17 Å", "O3, O8 and O16": "2 W at 1.93 to 2.03 Å, 1 Li at 2.01 to 2.02 Å and 1 Cu at 2.42 to 2.60 Å", "O5": "2 W at 1.80 and 2.18 Å (108° apart) and 1 Li at 2.50 Å", "O6 and O13": "2 W (1 at 1.81 to 1.82 and 1 at 2.28 to 2.30 Å) and 2 Li (1 at 1.98 to 2.01 and 1 at 2.71 to 2.72 Å)", "O11": "2 W at 1.94 and 1.98 Å (107° apart) and 1 Cu at 2.48 Å", "O12": "1 W at 1.75 Å and 1 Cu at 1.93 Å (W–O–Cu 139°)", "O14": "2 W at 1.80 and 2.28 Å and 1 Li at 1.95 Å"}, "shortest_distances_of_other_pairs_Å": {"Li–Cu": 2.82, "Li–W": 2.92, "Li–Li": 3.02, "W–W": 3.15, "Cu–W": 3.41}, "lowest_mixture_of_other_formulas": [{"formula": "Li2CuW2O8", "space_group": "P-1", "share_of_atoms": 0.78, "formation_energy_eV_per_atom": -2.142, "structure_is_from": "the Materials Project"}, {"formula": "WO3", "space_group": "Pbcn", "share_of_atoms": 0.16, "formation_energy_eV_per_atom": -2.313, "structure_is_from": "the Materials Project"}, {"formula": "Cu3O4", "space_group": "P2_1/c", "share_of_atoms": 0.047, "formation_energy_eV_per_atom": -0.668, "structure_is_by_analogy": true}, {"formula": "O2", "space_group": "C2/m", "share_of_atoms": 0.013, "formation_energy_eV_per_atom": -0.028, "structure_is_from": "the Materials Project"}], "energy_above_that_mixture_meV_per_atom": 43}, "notes_on_the_results": {"notes": ["Through their 6 O, Li1 and Li3 each share a face with 1 W, edges with 1 Li and 2 Cu, and corners with 6 W. Through its 6 O, Li2 shares a face with 1 W, edges with 2 Li and 2 Cu, and corners with 6 W. Through its 6 O, each Cu shares edges with 3 Li, and corners with 8 W. Through its 6 O, W1 shares edges with 2 W, and corners with 5 Li and 4 Cu. Through their 6 O, W2 and W4 each share a face with 1 Li, edges with 2 W, and corners with 4 Li and 4 Cu. Through its 6 O, W3 shares a face with 1 Li, edges with 2 W, and corners with 5 Li and 4 Cu.", "Whether the band gap is direct is left open, since the calculated cell, of 50 atoms, is nearly 4 copies of a smaller one, whose bands it folds together.", "Spin–orbit coupling changes the gap by at most a third, and on average narrows the direct gaps by under a third of the least one, so the bands are taken not to be inverted by it. Its band edges weren't searched for again with spin–orbit coupling, so its gap with that may be too wide.", "Without a U, the gap in r²SCAN of a compound with moments on an open d shell can be several times too narrow."]}, "run_times": {"relaxation_and_ground_state": ["The learned potential PET-MAD, first guess at the structure, which DFT may not use (25 atoms): 22 s on 4 vCPUs (Intel Xeon).", "r²SCAN single point, 19 runs: from 9 s (25 atoms, 60 k-points, light settings) to 97 s (25 atoms, 192 k-points, spin-polarised) on 16 vCPUs, summing to 11 min.", "r²SCAN relaxation, 3 runs (25 atoms): from 15 s (140 k-points, 2 steps) to 88 s (140 k-points, spin-polarised, 12 steps) on 16 vCPUs (AMD EPYC), summing to 2.1 min.", "r²SCAN single point with band energies, 3 runs (50 atoms, spin-polarised): from 2.1 min (24 k-points, bands at 14 k-points) to 3.3 min (80 k-points, bands at 39 k-points) on 16 vCPUs, summing to 7.5 min.", "r²SCAN+SOC single point with band energies (50 atoms, 24 k-points, bands at 14 k-points): 76 s on 16 vCPUs (AMD EPYC).", "Together these used 5.9 vCPU-hours."]}}